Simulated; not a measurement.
{"formula": "LaMnO3", "space_group": "C2/c", "property": "band gap", "method": {"name": "HSE06, without phonons or spin–orbit coupling", "program": "dft", "known_error": "In our tests HSE06 and r²SCAN disagreed on which magnets are half-metals, as on Co₂MnSi and Co₂FeSi, and we have no test of one spin's gap against measurement."}, "notes": ["HSE06 exaggerates a metal's splitting of the spins, and can make a half-metal of one that really has no such gap, or no moments.", "The calculation keeps the crystal's symmetry, so it could miss a gap that needs orbitals or charges to order, or atoms to pair.", "The remaining notes are on the crystal's structure and ground state.", "r²SCAN+U can choose the wrong magnetic order, or give one to a crystal that really has none."], "caution": "The crystal's structure or ground state is in some doubt; see the notes after the results.", "structure": {"cell": {"a": 9.54, "b": 5.587, "c": 5.522, "beta": 124.76}, "sites": [["La", "4e", 0, 0.2429, 0.25], ["Mn", "4c", 0.25, 0.25, 0], ["O", "4e", 0, 0.6721, 0.25], ["O", "8f", 0.2073, -0.0017, 0.1969]], "relaxed_in": "r²SCAN+U (U = 1.7 eV on Mn)", "starting_structure": "a calculated one from the Alexandria database"}, "values": {"band_gap_eV": 0.0, "gap_of_one_spin_eV": 5.07, "sizes_of_the_largest_moments_within_atomic_spheres_μB": {"Mn": 3.44}}, "measured": ["Measured on LaMnO3 (orthorhombic perovskite, Pnma): band gap 1.3 eV.", "Measured on LaMnO3 (Pnma): band gap 1.1 eV (approximate value).", "Measured on LaMnO3 (orthorhombic perovskite, Pnma): optical gap 1.1 eV (approximate).", "Measured on LaMnO3 (orthorhombic, Pnma): ordered moment 3.7 μB (for Mn, 4.2 K).", "Measured on LaMnO3 (Pnma): ordered moment 3.7 μB (for Mn).", "Measured on LaMnO3 (perovskite, Pnma): ordered moment 3.9 μB (for Mn)."], "ground_state": {"method": "r²SCAN+U", "program": "dft", "energy_above_hull_meV_per_atom": 0, "band_gap_eV": 0.0, "magnetic_order": "ferromagnetic", "kind_of_order_is_decided_in_this_method": false}, "notes_on_the_results": {"notes": ["The valence and conduction bands overlap, by at least 0.28 eV.", "It is a half-metal in HSE06: the minority spin has a gap of 5.07 eV, with the Fermi level about 2.8 eV above the gap's lower edge.", "In r²SCAN+U it is a half-metal too.", "The remaining notes are on the crystal's structure and ground state.", "The crystal comes out as a metal with its U, which suits insulators: a U favours moments, and an order of charges or orbitals that would open a gap can be missed."]}, "run_times": {"this_property": ["HSE06 single point with band energies, 2 runs (10 atoms, 5×5×5 k-mesh, bands at 16 k-points, spin-polarised): 50 to 51 s each on 16 vCPUs (AMD EPYC).", "PBEsol+U single point, 2 runs (10 atoms, 3×3×3 k-mesh, spin-polarised): 6 to 7 s each on 4 vCPUs (Intel Xeon).", "PBEsol+U search for the lowest filling of the orbitals (10 atoms, 3×3×3 k-mesh, spin-polarised, light settings): 6 s on 4 vCPUs (Intel Xeon).", "Together these used 28 vCPU-minutes."]}}